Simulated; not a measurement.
{"formula": "LaAlO3", "space_group": "Cmcm", "property": "orbital make-up of the electronic states", "method": {"name": "r²SCAN, with Löwdin's projections of the states", "program": "our DFT code", "known_error": "In our tests on 61 crystals, our DFT code and VASP agreed within 0.05 eV on a centre and 1 point on a share nine times in ten, but another choice of orbitals often changes a share by 10 to 60% of itself, and typically moves a centre by 0.1 eV, or by 0.3 for an early metal's d and 0.7 for a metal's p."}, "notes": ["Our DFT code projects the states on free atoms' orbitals, made orthogonal by Löwdin's method, and our own script averages over energy, so counts and shares are approximate.", "A shell's centre is the mean energy of the middle 80% of its filled states, over all its element's atoms, and its marks are the means around their 10% and 90% points. Its count includes its share of the bonds, so a formally empty shell has one too.", "What a shell has below the lowest energy that is counted, as in the 2s bands of N, O and F, is left out, so its count can be short.", "Energies are from the valence-band top, and states are counted down to −12 eV. A shell may have gaps between its marks, so its centre is a mean and needn't be a level. Weight in a distant band can pull a mark far out, and the centre too.", "The shares of the highest filled and the lowest empty state are means over any states that are degenerate with them. Those within 0.3 eV can differ, since a flatter band nearby can outweigh that state.", "The d shell of La is wide enough to take in part of the neighbours' states, so its weight in the filled states can be too high.", "The f shell of La is empty in the free atom, so its count is mixed in from other states, and its weight in the filled states depends much on the projection.", "r²SCAN puts the empty f levels of La too low, so their share of the lowest empty states can be too high.", "The remaining notes are on the crystal's structure and ground state.", "The gap in r²SCAN is typically 20 to 30% too narrow, by our tests."], "caution": "Some of these results are doubtful; see the notes after them.", "structure": {"cell": {"a": 12.304, "b": 7.095, "c": 10.177}, "sites": [["La", "4a", 0, 0, 0], ["La", "8e", 0.3292, 0, 0], ["Al", "4c", 0, 0.406, 0.25], ["Al", "8g", 0.1289, 0.7944, 0.25], ["O", "4c", 0, 0.9042, 0.25], ["O", "8f", 0, 0.3118, 0.0911], ["O", "8g", 0.1191, 0.5458, 0.25], ["O", "16h", 0.1773, 0.1565, 0.5936]], "relaxed_in": "r²SCAN", "starting_structure": "a calculated one from the Alexandria database"}, "values": {"filled_shells": {"La 5d": {"electrons_per_atom": 1.1, "centre_eV": -1.89, "lower_mark_eV": -3.5, "upper_mark_eV": -0.6}, "La 4f": {"electrons_per_atom": 0.2, "centre_eV": -0.91, "lower_mark_eV": -2.7, "upper_mark_eV": -0.2}, "Al 3p": {"electrons_per_atom": 0.6, "centre_eV": -2.62, "lower_mark_eV": -3.8, "upper_mark_eV": -1.1}, "O 2p": {"electrons_per_atom": 5.0, "centre_eV": -1.51, "lower_mark_eV": -3.6, "upper_mark_eV": -0.3}}, "shares_within_0.3_eV_of_the_valence_band_top_percent": {"O 2p": 91, "La 4f": 3, "La 5d": 2, "Al 3p": 1, "the rest": 4}, "shares_within_0.3_eV_of_the_conduction_band_bottom_percent": {"La 4f": 12, "Al 3p": 5, "O 2p": 5, "La 5d": 5, "the rest": 73}, "shares_of_the_highest_filled_state_percent": {"O 2p": 93, "La 4f": 3, "La 5d": 1, "the rest": 3}, "shares_of_the_lowest_empty_state_percent": {"La 4f": 7, "Al 3p": 4, "La 5d": 3, "O 2p": 3, "the rest": 83}}, "ground_state": {"method": "r²SCAN", "program": "our DFT code", "energy_above_hull_meV_per_atom": 50, "magnetic_order": "none"}, "notes_on_the_results": {"notes": ["The rest of the states lies in shells that aren't named, such as most elements' outer s, or in no orbital, as between the atoms. At the conduction-band bottom it is so large that the named shells are a poor description. Most metals' empty p shells aren't projected on, so their neighbours' counts and shares take in part of that weight.", "The remaining notes are on the crystal's structure and ground state.", "The crystal lies 50 meV per atom above another structure of this formula, a measured one (COD 1521190) in space group R-3c."]}, "run_times": {"this_property": ["Our DFT code, r²SCAN single point with density of states (30 atoms, 48 k-points, 486-point k-mesh for the density of states): 56 s on 16 vCPUs (AMD EPYC)."]}}